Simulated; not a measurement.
{"formula": "SrMg2N2", "space_group": "P-3m1", "property": "point defect", "of": {"defect": "La on Sr's site"}, "method": {"name": "HSE06 supercell at one k-point, with the atoms held where r²SCAN left them after a search in PBEsol, and corrected for its size", "program": "VASP 6.6.1, with our DFT code for the band gap and the permittivities, and pydefect 0.10.1 for the correction", "known_error": "Twenty donors' levels were 0.13 eV from measured ones on average, but the eight deeper than 0.1 eV were 0.3 off and the worst 1.2."}, "notes": ["Charges from +1 to −3 were calculated, in a supercell of 60 atoms whose images lie 9.6 Å apart. There, at one mean-value k-point, away from Γ, VASP relaxed 18 defect structures with PBEsol, and then, with r²SCAN, the best at each charge that the defect held. A relaxation stops, often at its first step in the second functional, once it is predicted to gain under 4 meV more in the first or 8 meV in the second, and that gain is counted. One that runs out of steps may have up to 50 meV left. The size correction (after Kumagai and Oba) uses a static permittivity of 14.4 to 19.1 by axis.", "Where La has a partly filled d or f shell, its levels are less sure, since its structures and spins are r²SCAN's, and a hybrid too can misplace such a shell.", "Only the nearest neighbours are listed, so longer bonds may be left out.", "The remaining notes are on the crystal's structure and ground state.", "The gap in r²SCAN is typically 20 to 30% too narrow, by our tests."], "caution": "Some of these results are doubtful; see the notes after them.", "structure": {"cell": {"a": 3.612, "c": 6.346}, "sites": [["Sr", "1a", 0, 0, 0], ["Mg", "2d", "1/3", "2/3", 0.3694], ["N", "2d", "1/3", "2/3", 0.7195]], "relaxed_in": "r²SCAN", "starting_structure": "a calculated one from the Materials Project"}, "values": {"host_band_gap_eV": 2.91, "stable_charges": null, "transition_levels": [{"charges": "+1/0", "above_valence_band_eV": null, "below_conduction_band_eV": null}]}, "ground_state": {"method": "r²SCAN", "program": "our DFT code", "energy_above_hull_meV_per_atom": 0, "magnetic_order": "none"}, "notes_on_the_results": {"notes": ["VASP then ran HSE06 on four of the defect's structures and on the perfect cell, with the atoms held. Those are the states that were stable in r²SCAN or might become so, and the hybrid hasn't tested any other charge. The valence-band top is the perfect cell's highest level, moved by r²SCAN's step from its k-point to the true top, and the gap of 2.9 eV is HSE06's by our DFT code.", "The study in r²SCAN has these doubts. At a charge of 0 the electron settles on La, whose empty 4f levels r²SCAN puts too low, so that charge's energy and levels aren't settled. The hybrid ran only on its structures, so a level beside a charge of 0 isn't settled here either.", "As the Fermi level rises through the gap, the defect's charge seems to go from +1 to 0. (+1/0) is shallow: no deeper state of its electron was found, and a hydrogen-like model with a calculated band mass of 0.24 free-electron masses binds it by roughly 0.013 eV. No negative state was found to be stable in the gap (but no starting structure put a second electron into the first one's distortion).", "Counting from the valence-band top, the study from r²SCAN's energies, in the same gap, has (+1/0) at 2.68 eV. That study's energy at a charge of 0 isn't plain r²SCAN's, whose self-interaction tends to spread a carrier. The trapped electron's energy is taken from its orbital, as calculated in the same structure without that carrier. Not all of that study's levels are settled.", "At a charge of +1, it has 6 N at 2.67 Å and 6 Mg at 3.16 Å, where Sr had 6 N at 2.74 Å and 6 Mg at 3.14 Å.", "HSE06 often makes so wide a gap too narrow, by a few tenths of an eV or, in the widest, by over 2 eV, so levels may lie further from one edge or both than is given, and one just inside the true gap may be missed."]}, "run_times": {"this_property": ["Our DFT code, r²SCAN single point (5 atoms, 196 k-points): 7 s on 4 vCPUs (Intel Xeon).", "Our DFT code, HSE06 single point with band energies (5 atoms, 196 k-points, bands at 3 k-points): 18 s on 16 vCPUs (AMD EPYC).", "Our DFT code, r²SCAN single point with band energies (5 atoms, 288 k-points, bands at 4 k-points): 7 s on 4 vCPUs (Intel Xeon).", "Our DFT code, r²SCAN DFPT Γ-point phonons, permittivity and Born charges with their ground state (5 atoms, 243 k-points, further k-points of its own for the field's response): 26 s on 4 vCPUs (AMD EPYC).", "pydefect, finite-size charge corrections, 27 runs: 2 to 5 s each on 4 vCPUs (AMD EPYC), summing to 70 s.", "Its runs, timed or not, include those on the perfect crystal, and the semilocal search for the defect's structures."]}}